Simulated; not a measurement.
{"material": "NbSi₂ on AlP(001)", "family": "semiconductors under one contact", "design": {"semiconductor": "AlP", "face": "(001)", "contact": "NbSi2"}, "name": "NbSi₂ on AlP(001)", "semiconductor": "AlP", "semiconductor_face": "(001)", "contact": "NbSi2", "contact_structure": "CrSi₂ type", "contact_space_group": "P6_222", "spin": "none, so any magnetic order is left out", "terminating_element": null, "segregated_element": null, "method": "Periodic cells of alternating semiconductor and contact, each with two interfaces and its own orientation of the contact, which takes the strain. The learned potential PET-MAD chose each cell's endings and arrangement. Our DFT code then relaxed all but the semiconductor's middle in r²SCAN (PAW, 480 eV). A barrier joins r²SCAN's Fermi level to the bulk's HSE06 band edges through the electrostatic potential in that middle, with spin–orbit coupling in the valence edge. It and the interface energy are means of the cell's two interfaces. The interface energy is against the bulk semiconductor and the strained contact, whose strain energy is the learned potential's, at the chemical potentials given, which are in the middle of any range that is left free, and against the pure element for any added atoms. That with no reservoir has each cell at the potentials that favour it least, of those that the two crystals allow. A relaxation has settled once its forces are under 0.12 eV/Å and the next step promises under 0.03 eV, or once they are under 0.35 eV/Å and two steps have gained under 0.03 eV.", "check_against_measurements": {"summary": "The calculated electron barriers were compared with 84 published values, for cleanly laid metals and a few silicides on 16 semiconductors, and their difference between two semiconductors under one contact was 0.42 eV off (root mean square), or 0.38 eV without two partly finished cases. Diamond, SiC, GaN and ZnO were then set aside, as their barriers had been 0.6 to 1.2 eV off in separate checks of changing the contact, and on the other eleven it was 0.30 eV off, against 0.58 eV for predicting none, with barriers that were 0.16 eV too low on average, and nearly 0.4 eV on ZnS, ZnTe and CdTe. The difference between two contacts on one III–V crystal was worse than predicting none, and so was that between two nitrides or other such compounds on Si or Ge. On Ge, counting a later comparison, six of the seven contacts that were calculated under 0.35 eV measure 0.49 to 0.60. The ordered alloys, InAs, GaSb, AlSb, AlP, BP, BAs, BeTe, CdSe, the polar faces of CdS, compound contacts on any of these but Si and Ge, hole barriers, interface energies and the effect of changing the face are unchecked.", "properties": {"electron barrier": {"bar": "missed, with an error in a change of 0.42 eV, against a bar of 0.40 and 1.50 for predicting no change, once two partly finished cases are counted", "least_change_taken_as_resolved": "0.45 eV"}}, "failed": {"a barrier's change between two contacts on one III–V crystal": "an error in a change of 0.22 eV, against a bar of 0.40 and 0.17 for predicting no change", "a barrier's change between two nitrides or other such compounds on Si or Ge": "an error in a change of 0.36 eV, against a bar of 0.40 and 0.26 for predicting no change"}}, "notes": ["every interface is clean and at 0 K; the search lets the outer 3 to 4 Å of each crystal mix, which for a reactive metal can take up most or all of the contact, as that may be only 11 Å thick", "the search is short and can miss the lowest arrangement, and the barriers have no image lowering or band bending", "the k-mesh is shifted to leave out the zone's centre, so states at a band's very edge aren't sampled; a negative barrier means that the Fermi level lies in the band, and its size is rough", "VASP supplied the band edges' small steps from the k-mesh to the true extrema, and the spin–orbit shift"], "caution": "Some of these results are doubtful; see the notes after them.", "electron_barrier_eV": 0.71, "hole_barrier_eV": 1.54, "hse06_band_gap_eV": 2.26, "interface_energy_J_per_m2": 1.5, "interface_energy_with_no_reservoir_J_per_m2": 2.2, "values_are": "means over the cells", "cells_without_a_result": 0, "barrier_standard_error_eV": 0.1, "barrier_standard_error_is": "from the 0.14 eV by which such a contact's cells usually scatter", "chemical_potentials_against_the_elements_eV": {"Al": -0.75, "P": -0.75, "Nb": -0.8, "Si": -0.4}, "cells": [{"contact_face": "(10-10)", "contact_strains_percent": [0.2, -5.3], "area_angstrom2": 89.8, "formula": "Al54Nb33P60Si59", "electron_barrier_eV": 0.69, "hole_barrier_eV": 1.56, "interface_energy_J_per_m2": 1.4, "rough_electron_barriers_at_the_semiconductors_upper_and_lower_faces_from_the_field_in_its_middle_eV": [0.63, 0.76], "k_mesh": [4, 2, 1], "largest_force_eV_per_angstrom": 0.119, "relaxation_settled": true, "thickest_mixed_layer_angstrom": 0.0, "contact_atoms": 92, "contact_atoms_over_3.6_angstrom_from_the_semiconductors": 57, "structure_from_the_learned_potential": {"lattice_angstrom": [[7.738, 0.0, 0.0], [0.0, 11.608, 0.0], [-2.575, 3.864, 40.504]], "species": ["Nb", "Nb", "Nb", "Si", "Si", "Si", "Si", "Si", "Si", "Si", "Si", "Si", "Nb", "Nb", "Nb", "Nb", "Nb", "Nb", "Si", "Si", "P", "P", "P", "P", "P", "P", "Al", "Al", "Al", "Al", "Al", "Al", "P", "P", "P", "P", "P", "P", "Al", "Al", "Al", "Al", "Al", "Al", "P", "P", "P", "P", "P", "P", "Al", "Al", "Al", "Al", "Al", "Al", "P", "P", "P", "P", "P", "P", "Al", "Al", "Al", "Al", "Al", "Al", "P", "P", "P", "P", "P", "P", "Al", "Al", "Al", "Al", "Al", "Al", "P", "P", "P", "P", "P", "P", "Al", "Al", "Al", "Al", "Al", "Al", "P", "P", "P", "P", "P", "P", "Al", "Al", "Al", "Al", "Al", "Al", "P", "P", "P", "P", "P", "P", "Al", "Al", "Al", "Al", "Al", "Al", "P", "P", "P", "P", "P", "P", "Al", "Al", "Al", "Al", "Al", "Al", "P", "P", "P", "P", "P", "P", "Si", "Si", "Si", "Nb", "Nb", "Nb", "Nb", "Nb", "Nb", "Si", "Si", "Si", "Si", "Si", "Si", "Si", "Si", "Si", "Nb", "Nb", "Nb", "Si", "Si", "Si", "Si", "Si", "Si", "Si", "Si", "Si", "Nb", "Nb", "Nb", "Nb", "Nb", "Nb", "Si", "Si", "Si", "Si", "Si", "Si", "Si", "Si", "Si", "Nb", "Nb", "Nb", "Si", "Si", "Si", "Si", "Si", "Si", "Si", "Si", "Si", "Nb", "Nb", "Nb", "Nb", "Nb", "Nb", "Si", "Si", "Si", "Si", "Si", "Si", "Si", "Si", "Si"], "cartesian_positions_angstrom": [[1.274, 9.669, -16.792], [6.442, 1.954, -16.795], [3.858, 5.811, -16.786], [5.379, 11.289, -16.239], [2.34, 0.337, -16.24], [2.773, 3.557, -16.111], [4.948, 8.07, -16.109], [0.182, 7.44, -16.068], [7.538, 4.183, -16.07], [7.729, 11.616, -15.541], [5.12, 3.871, -15.54], [2.6, 7.752, -15.541], [6.562, 9.443, -14.748], [1.157, 2.183, -14.751], [1.461, 5.532, -14.723], [3.999, 1.465, -14.743], [6.258, 6.088, -14.722], [3.718, 10.159, -14.741], [6.466, 2.019, -14.044], [1.252, 9.603, -14.044], [2.077, 0.159, -13.175], [5.646, 11.464, -13.171], [1.954, 7.561, -13.028], [5.793, 4.063, -13.022], [1.936, 3.829, -12.93], [5.809, 7.789, -12.923], [7.736, 11.607, -11.802], [0.008, 3.919, -11.614], [-0.003, 7.688, -11.611], [3.867, 3.902, -11.621], [3.876, 7.708, -11.618], [3.861, 11.609, -11.576], [0.028, 9.705, -10.339], [7.711, 1.903, -10.34], [3.897, 1.952, -10.259], [3.839, 9.659, -10.259], [3.869, 5.805, -10.229], [0.003, 5.803, -10.188], [5.821, 9.683, -8.932], [1.916, 1.928, -8.931], [1.912, 9.694, -8.887], [5.826, 1.915, -8.888], [5.801, 5.807, -8.855], [1.94, 5.804, -8.852], [1.932, 3.847, -7.533], [5.807, 7.762, -7.533], [1.929, 0.016, -7.533], [5.809, 11.593, -7.533], [5.811, 3.854, -7.523], [1.928, 7.756, -7.522], [3.869, 0.0, -6.157], [3.87, 3.862, -6.154], [3.87, 7.747, -6.154], [0.0, 0.0, -6.151], [0.004, 3.866, -6.149], [-0.003, 7.742, -6.148], [3.869, 1.935, -4.788], [3.869, 5.804, -4.788], [3.869, 9.673, -4.788], [0.0, 1.935, -4.788], [0.0, 5.804, -4.788], [0.0, 9.673, -4.788], [5.804, 9.673, -3.42], [5.804, 1.935, -3.42], [5.804, 5.804, -3.42], [1.935, 9.673, -3.42], [1.935, 1.935, -3.42], [1.935, 5.804, -3.42], [5.804, 11.608, -2.052], [5.804, 3.869, -2.052], [5.804, 7.738, -2.052], [1.935, 11.608, -2.052], [1.935, 3.869, -2.052], [1.935, 7.738, -2.052], [0.0, 7.738, -0.684], [0.0, 0.0, -0.684], [0.0, 3.869, -0.684], [3.869, 7.738, -0.684], [3.869, 0.0, -0.684], [3.869, 3.869, -0.684], [0.0, 9.673, 0.684], [0.0, 1.935, 0.684], [0.0, 5.804, 0.684], [3.869, 9.673, 0.684], [3.869, 1.935, 0.684], [3.869, 5.804, 0.684], [1.935, 5.804, 2.052], [1.935, 9.673, 2.052], [1.935, 1.935, 2.052], [5.804, 5.804, 2.052], [5.804, 9.673, 2.052], [5.804, 1.935, 2.052], [1.935, 7.738, 3.42], [1.935, 11.608, 3.42], [1.935, 3.869, 3.42], [5.804, 7.738, 3.42], [5.804, 11.608, 3.42], [5.804, 3.869, 3.42], [3.869, 3.869, 4.788], [3.869, 7.738, 4.788], [3.869, 0.0, 4.788], [7.738, 3.869, 4.788], [7.738, 7.738, 4.788], [7.738, 0.0, 4.788], [3.868, 5.803, 6.161], [3.815, 9.672, 6.17], [3.924, 1.935, 6.17], [7.736, 5.804, 6.179], [7.708, 9.667, 6.162], [7.77, 1.94, 6.162], [1.978, 1.923, 7.501], [5.761, 9.682, 7.5], [1.944, 5.822, 7.538], [5.792, 5.787, 7.539], [5.861, 1.993, 7.549], [1.879, 9.614, 7.55], [2.135, 3.856, 8.845], [5.6, 7.751, 8.847], [5.831, 0.024, 8.877], [1.908, 11.582, 8.879], [6.0, 3.887, 9.004], [1.737, 7.719, 9.005], [3.871, 11.607, 10.173], [-0.0, 11.602, 10.294], [4.017, 3.948, 10.304], [0.311, 4.011, 10.314], [3.718, 7.665, 10.309], [7.426, 7.588, 10.313], [7.055, 9.634, 11.64], [0.665, 1.965, 11.642], [4.17, 1.842, 11.688], [3.556, 9.771, 11.693], [1.458, 5.604, 11.833], [6.275, 6.004, 11.835], [3.87, 5.807, 12.019], [1.386, 9.7, 12.692], [6.338, 1.918, 12.692], [4.957, 8.081, 13.151], [2.77, 3.541, 13.152], [5.323, 11.178, 13.194], [2.4, 0.44, 13.196], [0.187, 7.415, 13.207], [7.541, 4.202, 13.21], [2.589, 7.738, 14.068], [5.136, 3.885, 14.067], [7.73, 0.006, 14.111], [1.447, 5.55, 14.656], [6.283, 6.069, 14.658], [6.606, 9.387, 14.665], [1.122, 2.23, 14.664], [4.033, 1.67, 14.68], [3.695, 9.949, 14.685], [3.864, 5.809, 15.316], [1.29, 9.682, 15.353], [6.436, 1.934, 15.352], [7.502, 4.207, 15.961], [2.34, 0.349, 15.952], [4.926, 8.071, 15.952], [2.805, 3.548, 15.952], [5.388, 11.269, 15.958], [0.23, 7.411, 15.966], [2.581, 7.742, 16.664], [5.153, 3.878, 16.663], [7.736, 0.005, 16.68], [1.478, 5.495, 17.401], [4.056, 1.622, 17.405], [6.634, 9.359, 17.405], [6.249, 6.125, 17.403], [1.092, 2.258, 17.4], [3.669, 9.993, 17.409], [3.862, 5.81, 18.193], [6.442, 1.935, 18.214], [1.282, 9.677, 18.22], [0.161, 7.478, 18.835], [2.742, 3.612, 18.821], [5.317, 11.344, 18.842], [7.565, 4.138, 18.828], [2.407, 0.268, 18.84], [4.986, 8.005, 18.837], [2.573, 7.743, 19.526], [5.151, 3.873, 19.511], [7.731, 0.002, 19.529], [6.219, 6.142, 20.145], [1.059, 2.272, 20.139], [3.638, 10.01, 20.158], [1.513, 5.476, 20.143], [4.089, 1.605, 20.151], [6.669, 9.342, 20.158], [1.286, 9.677, 20.886], [3.869, 5.806, 20.865], [6.444, 1.94, 20.866], [0.185, 7.425, 21.591], [2.765, 3.556, 21.573], [5.342, 11.297, 21.598], [4.961, 8.056, 21.597], [7.54, 4.19, 21.573], [2.381, 0.32, 21.593], [2.574, 7.746, 22.4], [5.152, 3.871, 22.397], [7.729, -0.003, 22.398], [6.589, 9.415, 23.049], [1.446, 5.556, 23.021], [4.024, 1.67, 23.019], [6.281, 6.074, 23.019], [1.121, 2.188, 23.024], [3.716, 9.935, 23.05]]}, "structure_relaxed_in_r2scan": {"lattice_angstrom": [[7.738, 0.0, 0.0], [0.0, 11.608, 0.0], [-2.581, 3.87, 40.533]], "species": ["Nb", "Nb", "Nb", "Si", "Si", "Si", "Si", "Si", "Si", "Si", "Si", "Si", "Nb", "Nb", "Nb", "Nb", "Nb", "Nb", "Si", "Si", "P", "P", "P", "P", "P", "P", "Al", "Al", "Al", "Al", "Al", "Al", "P", "P", "P", "P", "P", "P", "Al", "Al", "Al", "Al", "Al", "Al", "P", "P", "P", "P", "P", "P", "Al", "Al", "Al", "Al", "Al", "Al", "P", "P", "P", "P", "P", "P", "Al", "Al", "Al", "Al", "Al", "Al", "P", "P", "P", "P", "P", "P", "Al", "Al", "Al", "Al", "Al", "Al", "P", "P", "P", "P", "P", "P", "Al", "Al", "Al", "Al", "Al", "Al", "P", "P", "P", "P", "P", "P", "Al", "Al", "Al", "Al", "Al", "Al", "P", "P", "P", "P", "P", "P", "Al", "Al", "Al", "Al", "Al", "Al", "P", "P", "P", "P", "P", "P", "Al", "Al", "Al", "Al", "Al", "Al", "P", "P", "P", "P", "P", "P", "Si", "Si", "Si", "Nb", "Nb", "Nb", "Nb", "Nb", "Nb", "Si", "Si", "Si", "Si", "Si", "Si", "Si", "Si", "Si", "Nb", "Nb", "Nb", "Si", "Si", "Si", "Si", "Si", "Si", "Si", "Si", "Si", "Nb", "Nb", "Nb", "Nb", "Nb", "Nb", "Si", "Si", "Si", "Si", "Si", "Si", "Si", "Si", "Si", "Nb", "Nb", "Nb", "Si", "Si", "Si", "Si", "Si", "Si", "Si", "Si", "Si", "Nb", "Nb", "Nb", "Nb", "Nb", "Nb", "Si", "Si", "Si", "Si", "Si", "Si", "Si", "Si", "Si"], "cartesian_positions_angstrom": [[1.283, 9.656, -16.813], [6.447, 1.954, -16.814], [3.864, 5.805, -16.81], [5.397, 11.28, -16.248], [2.333, 0.33, -16.248], [2.811, 3.521, -16.144], [4.918, 8.089, -16.14], [0.191, 7.402, -16.081], [7.539, 4.208, -16.08], [7.734, 11.61, -15.559], [5.138, 3.877, -15.57], [2.591, 7.732, -15.57], [6.572, 9.417, -14.762], [1.158, 2.195, -14.763], [1.527, 5.509, -14.746], [4.013, 1.484, -14.76], [6.203, 6.1, -14.745], [3.717, 10.125, -14.757], [6.493, 1.954, -14.034], [1.236, 9.659, -14.035], [2.076, 0.169, -13.179], [5.658, 11.443, -13.179], [1.976, 7.583, -13.037], [5.765, 4.03, -13.033], [1.892, 3.824, -12.912], [5.848, 7.785, -12.911], [7.736, 11.608, -11.835], [-0.033, 3.899, -11.6], [0.035, 7.71, -11.6], [3.838, 3.896, -11.631], [3.902, 7.712, -11.631], [3.867, 11.609, -11.604], [0.031, 9.723, -10.338], [7.708, 1.886, -10.337], [3.887, 1.945, -10.272], [3.851, 9.664, -10.273], [3.87, 5.804, -10.24], [0.002, 5.805, -10.202], [5.827, 9.683, -8.942], [1.912, 1.925, -8.941], [1.92, 9.694, -8.903], [5.819, 1.914, -8.902], [5.801, 5.809, -8.869], [1.94, 5.799, -8.868], [1.935, 3.846, -7.535], [5.804, 7.761, -7.536], [1.933, 0.013, -7.533], [5.806, 11.594, -7.533], [5.81, 3.855, -7.529], [1.929, 7.753, -7.529], [3.87, 0.0, -6.163], [3.871, 3.861, -6.162], [3.868, 7.747, -6.163], [0.0, -0.0, -6.16], [0.004, 3.866, -6.159], [-0.004, 7.741, -6.16], [3.869, 1.935, -4.788], [3.869, 5.804, -4.788], [3.869, 9.673, -4.788], [0.0, 1.935, -4.788], [0.0, 5.804, -4.788], [0.0, 9.673, -4.788], [5.804, 9.673, -3.42], [5.804, 1.935, -3.42], [5.804, 5.804, -3.42], [1.935, 9.673, -3.42], [1.935, 1.935, -3.42], [1.935, 5.804, -3.42], [5.804, 11.608, -2.052], [5.804, 3.869, -2.052], [5.804, 7.738, -2.052], [1.935, 11.608, -2.052], [1.935, 3.869, -2.052], [1.935, 7.738, -2.052], [0.0, 7.738, -0.684], [0.0, 0.0, -0.684], [0.0, 3.869, -0.684], [3.869, 7.738, -0.684], [3.869, 0.0, -0.684], [3.869, 3.869, -0.684], [0.0, 9.673, 0.684], [0.0, 1.935, 0.684], [0.0, 5.804, 0.684], [3.869, 9.673, 0.684], [3.869, 1.935, 0.684], [3.869, 5.804, 0.684], [1.935, 5.804, 2.052], [1.935, 9.673, 2.052], [1.935, 1.935, 2.052], [5.804, 5.804, 2.052], [5.804, 9.673, 2.052], [5.804, 1.935, 2.052], [1.935, 7.738, 3.42], [1.935, 11.608, 3.42], [1.935, 3.869, 3.42], [5.804, 7.738, 3.42], [5.804, 11.608, 3.42], [5.804, 3.869, 3.42], [3.869, 3.869, 4.788], [3.869, 7.738, 4.788], [3.869, 0.0, 4.788], [7.738, 3.869, 4.788], [7.738, 7.738, 4.788], [7.738, 0.0, 4.788], [3.868, 5.804, 6.164], [3.813, 9.67, 6.159], [3.922, 1.938, 6.159], [7.737, 5.804, 6.176], [7.702, 9.667, 6.154], [7.772, 1.941, 6.154], [1.98, 1.94, 7.502], [5.754, 9.67, 7.502], [1.941, 5.82, 7.551], [5.794, 5.791, 7.551], [5.859, 1.985, 7.543], [1.876, 9.624, 7.543], [2.149, 3.86, 8.872], [5.582, 7.75, 8.872], [5.824, 0.015, 8.855], [1.909, 11.595, 8.855], [6.019, 3.884, 8.988], [1.712, 7.726, 8.988], [3.866, 11.61, 10.158], [-0.003, 11.608, 10.26], [4.063, 3.959, 10.325], [0.314, 3.984, 10.333], [3.668, 7.654, 10.326], [7.416, 7.625, 10.333], [7.088, 9.698, 11.639], [0.641, 1.912, 11.639], [4.163, 1.828, 11.672], [3.563, 9.786, 11.674], [1.44, 5.626, 11.852], [6.286, 5.986, 11.852], [3.864, 5.806, 12.018], [1.387, 9.714, 12.736], [6.338, 1.901, 12.731], [4.99, 8.062, 13.152], [2.735, 3.55, 13.152], [5.305, 11.169, 13.173], [2.423, 0.442, 13.172], [0.177, 7.417, 13.229], [7.548, 4.196, 13.228], [2.604, 7.724, 14.074], [5.122, 3.889, 14.072], [7.733, 0.003, 14.107], [1.45, 5.55, 14.655], [6.277, 6.062, 14.657], [6.601, 9.405, 14.662], [1.126, 2.208, 14.658], [4.016, 1.68, 14.68], [3.712, 9.931, 14.682], [3.863, 5.807, 15.358], [1.288, 9.67, 15.39], [6.439, 1.941, 15.383], [7.496, 4.212, 15.965], [2.343, 0.346, 15.937], [4.932, 8.071, 15.944], [2.797, 3.541, 15.943], [5.384, 11.265, 15.939], [0.23, 7.401, 15.966], [2.586, 7.739, 16.7], [5.143, 3.874, 16.699], [7.73, 0.002, 16.708], [1.488, 5.486, 17.39], [4.052, 1.62, 17.392], [6.639, 9.36, 17.397], [6.239, 6.128, 17.392], [1.087, 2.252, 17.394], [3.675, 9.99, 17.394], [3.863, 5.809, 18.226], [6.439, 1.935, 18.222], [1.287, 9.675, 18.225], [0.157, 7.469, 18.85], [2.736, 3.603, 18.834], [5.311, 11.34, 18.851], [7.568, 4.144, 18.836], [2.415, 0.27, 18.852], [4.994, 8.012, 18.848], [2.578, 7.744, 19.54], [5.152, 3.87, 19.535], [7.73, 0.001, 19.531], [6.216, 6.146, 20.15], [1.055, 2.278, 20.149], [3.637, 10.017, 20.163], [1.515, 5.466, 20.148], [4.088, 1.595, 20.152], [6.669, 9.334, 20.161], [1.283, 9.676, 20.889], [3.863, 5.808, 20.878], [6.444, 1.933, 20.877], [0.183, 7.431, 21.6], [2.774, 3.555, 21.584], [5.342, 11.3, 21.609], [4.963, 8.049, 21.608], [7.534, 4.188, 21.58], [2.384, 0.312, 21.604], [2.575, 7.738, 22.395], [5.155, 3.869, 22.401], [7.73, 0.006, 22.394], [6.579, 9.414, 23.077], [1.442, 5.534, 23.045], [4.021, 1.66, 23.051], [6.284, 6.083, 23.05], [1.126, 2.206, 23.046], [3.728, 9.936, 23.079]]}}, {"contact_face": "(10-10)", "contact_strains_percent": [0.2, -5.3], "area_angstrom2": 89.8, "formula": "Al49Nb33P55Si56", "electron_barrier_eV": 0.74, "hole_barrier_eV": 1.52, "interface_energy_J_per_m2": 1.6, "rough_electron_barriers_at_the_semiconductors_upper_and_lower_faces_from_the_field_in_its_middle_eV": [0.89, 0.58], "k_mesh": [4, 2, 1], "largest_force_eV_per_angstrom": 0.048, "relaxation_settled": true, "thickest_mixed_layer_angstrom": 0.7, "contact_atoms": 89, "contact_atoms_over_3.6_angstrom_from_the_semiconductors": 58, "structure_from_the_learned_potential": {"lattice_angstrom": [[7.738, 0.0, 0.0], [0.0, 11.608, 0.0], [-2.434, 2.066, 37.874]], "species": ["Nb", "Nb", "Nb", "Si", "Si", "Si", "Si", "Si", "Si", "Si", "Si", "Nb", "Nb", "Nb", "Nb", "Nb", "Si", "Nb", "Si", "P", "Al", "P", "P", "P", "P", "P", "Al", "Al", "Al", "Al", "Al", "Al", "P", "P", "P", "P", "P", "P", "Al", "Al", "Al", "Al", "Al", "Al", "P", "P", "P", "P", "P", "P", "Al", "Al", "Al", "Al", "Al", "Al", "P", "P", "P", "P", "P", "P", "Al", "Al", "Al", "Al", "Al", "Al", "P", "P", "P", "P", "P", "P", "Al", "Al", "Al", "Al", "Al", "Al", "P", "P", "P", "P", "P", "P", "Al", "Al", "Al", "Al", "Al", "Al", "P", "P", "P", "P", "P", "P", "Al", "Al", "Al", "Al", "Al", "Al", "P", "P", "P", "P", "P", "P", "Al", "Al", "Al", "Al", "Al", "Al", "Si", "P", "P", "P", "P", "P", "P", "P", "Nb", "Nb", "Nb", "Nb", "Nb", "Nb", "Si", "Si", "Si", "Si", "Si", "Si", "Si", "Si", "Si", "Nb", "Nb", "Nb", "Si", "Si", "Si", "Si", "Si", "Si", "Si", "Si", "Si", "Nb", "Nb", "Nb", "Nb", "Nb", "Nb", "Si", "Si", "Si", "Si", "Si", "Si", "Si", "Si", "Si", "Nb", "Nb", "Nb", "Si", "Si", "Si", "Si", "Si", "Si", "Si", "Si", "Si", "Nb", "Nb", "Nb", "Nb", "Nb", "Nb", "Si", "Si", "Si", "Si", "Si", "Si", "Si", "Si", "Si"], "cartesian_positions_angstrom": [[2.296, 9.646, -14.274], [7.436, 5.819, -14.282], [4.839, 1.983, -14.237], [4.754, 9.354, -13.565], [2.364, 2.245, -13.477], [-0.092, 9.955, -13.536], [7.219, 1.679, -13.452], [2.071, 5.556, -13.413], [5.088, 6.09, -13.38], [1.018, 7.744, -13.06], [6.11, 3.896, -12.892], [3.441, 7.479, -12.095], [1.099, 0.324, -12.082], [3.698, 4.171, -12.058], [0.732, 3.621, -12.054], [6.412, 8.134, -12.082], [3.266, 10.491, -12.037], [6.007, 11.136, -12.042], [3.856, 1.157, -11.959], [7.698, 1.881, -10.364], [1.132, 7.639, -10.637], [7.666, 5.642, -10.35], [0.083, 9.838, -10.435], [4.125, 9.322, -10.342], [3.777, 5.823, -10.17], [3.839, 2.39, -10.133], [1.853, 1.944, -8.919], [5.781, 5.779, -8.928], [2.106, 9.701, -8.94], [5.833, 2.002, -8.914], [1.862, 5.649, -8.839], [6.003, 9.711, -8.867], [1.91, 7.723, -7.587], [5.848, 7.743, -7.554], [5.807, 0.042, -7.551], [1.971, -0.003, -7.558], [5.801, 3.89, -7.498], [1.877, 3.792, -7.435], [3.886, 0.002, -6.149], [3.861, 3.861, -6.144], [3.882, 7.743, -6.183], [0.014, -0.002, -6.165], [-0.042, 3.871, -6.11], [0.013, 7.743, -6.148], [3.869, 1.935, -4.788], [3.869, 5.804, -4.788], [3.869, 9.673, -4.788], [0.0, 1.935, -4.788], [0.0, 5.804, -4.788], [0.0, 9.673, -4.788], [5.804, 9.673, -3.42], [5.804, 1.935, -3.42], [5.804, 5.804, -3.42], [1.935, 9.673, -3.42], [1.935, 1.935, -3.42], [1.935, 5.804, -3.42], [5.804, 11.608, -2.052], [5.804, 3.869, -2.052], [5.804, 7.738, -2.052], [1.935, 11.608, -2.052], [1.935, 3.869, -2.052], [1.935, 7.738, -2.052], [0.0, 7.738, -0.684], [0.0, 0.0, -0.684], [0.0, 3.869, -0.684], [3.869, 7.738, -0.684], [3.869, 0.0, -0.684], [3.869, 3.869, -0.684], [0.0, 9.673, 0.684], [0.0, 1.935, 0.684], [0.0, 5.804, 0.684], [3.869, 9.673, 0.684], [3.869, 1.935, 0.684], [3.869, 5.804, 0.684], [1.935, 5.804, 2.052], [1.935, 9.673, 2.052], [1.935, 1.935, 2.052], [5.804, 5.804, 2.052], [5.804, 9.673, 2.052], [5.804, 1.935, 2.052], [1.935, 7.738, 3.42], [1.935, 11.608, 3.42], [1.935, 3.869, 3.42], [5.804, 7.738, 3.42], [5.804, 11.608, 3.42], [5.804, 3.869, 3.42], [3.869, 3.869, 4.788], [3.869, 7.738, 4.788], [3.869, 0.0, 4.788], [7.738, 3.869, 4.788], [7.738, 7.738, 4.788], [7.738, 0.0, 4.788], [3.862, 5.806, 6.152], [3.931, 9.671, 6.142], [3.824, 1.928, 6.198], [7.73, 5.808, 6.2], [7.765, 9.672, 6.141], [7.71, 1.937, 6.151], [1.985, 9.696, 7.456], [5.794, 1.914, 7.528], [5.856, 9.638, 7.529], [1.958, 5.803, 7.55], [5.763, 5.82, 7.555], [1.856, 1.969, 7.564], [2.135, 7.799, 8.829], [5.617, 3.851, 8.871], [1.925, 11.591, 8.872], [5.862, 11.563, 8.908], [1.753, 3.889, 8.995], [5.959, 7.754, 8.994], [3.882, 0.034, 10.198], [0.056, 11.119, 10.246], [0.28, 7.588, 10.265], [7.478, 4.187, 10.305], [3.705, 3.748, 10.33], [4.002, 7.959, 10.333], [3.746, 5.878, 11.701], [3.464, 1.765, 11.768], [0.718, 9.372, 11.794], [1.34, 6.046, 11.828], [6.191, 5.711, 11.818], [4.114, 9.976, 11.844], [6.836, 2.569, 11.913], [7.551, 0.555, 12.338], [2.222, 11.407, 13.126], [4.849, 3.678, 13.17], [2.628, 8.188, 13.16], [5.165, 0.455, 13.218], [7.445, 7.498, 13.243], [0.049, 4.404, 13.323], [6.231, 9.724, 13.883], [1.212, 2.165, 13.961], [3.737, 5.942, 14.079], [0.912, 9.449, 14.655], [3.929, 10.15, 14.656], [3.509, 1.757, 14.665], [6.082, 5.637, 14.703], [1.386, 6.281, 14.704], [6.52, 2.467, 14.718], [7.575, 0.148, 15.182], [5.004, 7.882, 15.344], [2.441, 4.014, 15.358], [2.248, 11.484, 15.945], [5.172, 0.406, 15.968], [2.598, 8.148, 15.983], [7.425, 7.628, 15.997], [4.84, 3.758, 16.006], [0.023, 4.279, 16.034], [1.129, 2.057, 16.567], [3.719, 5.953, 16.657], [6.302, 9.833, 16.546], [6.489, 2.39, 17.426], [1.332, 6.268, 17.44], [3.91, 10.142, 17.41], [6.103, 5.631, 17.446], [0.942, 9.509, 17.405], [3.515, 1.754, 17.42], [7.583, 0.145, 18.134], [2.422, 4.007, 18.148], [5.013, 7.895, 18.131], [0.074, 4.345, 18.878], [2.653, 8.224, 18.854], [5.231, 0.482, 18.855], [4.778, 3.677, 18.873], [7.36, 7.552, 18.87], [2.197, 11.42, 18.85], [1.136, 2.076, 19.503], [3.713, 5.949, 19.49], [6.294, 9.82, 19.477], [6.124, 5.681, 20.188], [0.97, 9.554, 20.166], [3.54, 1.82, 20.184], [6.467, 2.342, 20.186], [1.307, 6.212, 20.184], [3.885, 10.084, 20.171], [2.432, 4.015, 20.818], [5.005, 7.879, 20.793], [7.576, 0.147, 20.797], [0.043, 4.336, 21.629], [2.623, 8.202, 21.589], [5.181, 0.475, 21.605], [7.388, 7.556, 21.599], [2.229, 11.431, 21.604], [4.821, 3.684, 21.619], [1.139, 2.083, 22.348], [3.693, 5.94, 22.361], [6.317, 9.824, 22.281], [1.353, 6.325, 23.076], [3.975, 10.14, 23.03], [6.554, 2.409, 23.1], [6.035, 5.62, 23.06], [0.928, 9.43, 23.067], [3.453, 1.766, 23.101]]}, "structure_relaxed_in_r2scan": {"lattice_angstrom": [[7.738, 0.0, 0.0], [0.0, 11.608, 0.0], [-2.472, 2.066, 37.9]], "species": ["Nb", "Nb", "Nb", "Si", "Si", "Si", "Si", "Si", "Si", "Si", "Si", "Nb", "Nb", "Nb", "Nb", "Nb", "Si", "Nb", "Si", "P", "Al", "P", "P", "P", "P", "P", "Al", "Al", "Al", "Al", "Al", "Al", "P", "P", "P", "P", "P", "P", "Al", "Al", "Al", "Al", "Al", "Al", "P", "P", "P", "P", "P", "P", "Al", "Al", "Al", "Al", "Al", "Al", "P", "P", "P", "P", "P", "P", "Al", "Al", "Al", "Al", "Al", "Al", "P", "P", "P", "P", "P", "P", "Al", "Al", "Al", "Al", "Al", "Al", "P", "P", "P", "P", "P", "P", "Al", "Al", "Al", "Al", "Al", "Al", "P", "P", "P", "P", "P", "P", "Al", "Al", "Al", "Al", "Al", "Al", "P", "P", "P", "P", "P", "P", "Al", "Al", "Al", "Al", "Al", "Al", "Si", "P", "P", "P", "P", "P", "P", "P", "Nb", "Nb", "Nb", "Nb", "Nb", "Nb", "Si", "Si", "Si", "Si", "Si", "Si", "Si", "Si", "Si", "Nb", "Nb", "Nb", "Si", "Si", "Si", "Si", "Si", "Si", "Si", "Si", "Si", "Nb", "Nb", "Nb", "Nb", "Nb", "Nb", "Si", "Si", "Si", "Si", "Si", "Si", "Si", "Si", "Si", "Nb", "Nb", "Nb", "Si", "Si", "Si", "Si", "Si", "Si", "Si", "Si", "Si", "Nb", "Nb", "Nb", "Nb", "Nb", "Nb", "Si", "Si", "Si", "Si", "Si", "Si", "Si", "Si", "Si"], "cartesian_positions_angstrom": [[2.339, 9.64, -14.282], [7.481, 5.814, -14.295], [4.881, 1.978, -14.265], [4.816, 9.408, -13.581], [2.4, 2.217, -13.493], [-0.073, 9.951, -13.546], [7.28, 1.689, -13.492], [2.122, 5.566, -13.43], [5.115, 6.087, -13.406], [1.051, 7.746, -13.093], [6.16, 3.885, -12.964], [3.483, 7.484, -12.107], [1.13, 0.368, -12.037], [3.738, 4.182, -12.048], [0.787, 3.606, -12.064], [6.421, 8.123, -12.073], [3.299, 10.492, -12.046], [6.044, 11.162, -12.036], [3.928, 1.155, -12.004], [7.659, 1.9, -10.368], [1.126, 7.68, -10.677], [7.685, 5.658, -10.383], [0.049, 9.85, -10.408], [4.126, 9.347, -10.332], [3.788, 5.825, -10.17], [3.755, 2.347, -10.154], [1.802, 1.926, -8.889], [5.805, 5.786, -8.938], [2.097, 9.688, -8.976], [5.781, 1.992, -8.93], [1.854, 5.683, -8.849], [5.99, 9.732, -8.867], [1.929, 7.734, -7.573], [5.849, 7.75, -7.564], [5.792, 0.051, -7.542], [1.951, -0.026, -7.557], [5.784, 3.888, -7.516], [1.869, 3.807, -7.454], [3.869, 0.002, -6.154], [3.851, 3.863, -6.152], [3.888, 7.741, -6.188], [0.002, -0.002, -6.168], [-0.054, 3.869, -6.123], [0.017, 7.744, -6.16], [3.869, 1.935, -4.788], [3.869, 5.804, -4.788], [3.869, 9.673, -4.788], [0.0, 1.935, -4.788], [0.0, 5.804, -4.788], [0.0, 9.673, -4.788], [5.804, 9.673, -3.42], [5.804, 1.935, -3.42], [5.804, 5.804, -3.42], [1.935, 9.673, -3.42], [1.935, 1.935, -3.42], [1.935, 5.804, -3.42], [5.804, 11.608, -2.052], [5.804, 3.869, -2.052], [5.804, 7.738, -2.052], [1.935, 11.608, -2.052], [1.935, 3.869, -2.052], [1.935, 7.738, -2.052], [0.0, 7.738, -0.684], [0.0, 0.0, -0.684], [0.0, 3.869, -0.684], [3.869, 7.738, -0.684], [3.869, 0.0, -0.684], [3.869, 3.869, -0.684], [0.0, 9.673, 0.684], [0.0, 1.935, 0.684], [0.0, 5.804, 0.684], [3.869, 9.673, 0.684], [3.869, 1.935, 0.684], [3.869, 5.804, 0.684], [1.935, 5.804, 2.052], [1.935, 9.673, 2.052], [1.935, 1.935, 2.052], [5.804, 5.804, 2.052], [5.804, 9.673, 2.052], [5.804, 1.935, 2.052], [1.935, 7.738, 3.42], [1.935, 11.608, 3.42], [1.935, 3.869, 3.42], [5.804, 7.738, 3.42], [5.804, 11.608, 3.42], [5.804, 3.869, 3.42], [3.869, 3.869, 4.788], [3.869, 7.738, 4.788], [3.869, 0.0, 4.788], [7.738, 3.869, 4.788], [7.738, 7.738, 4.788], [7.738, 0.0, 4.788], [3.858, 5.807, 6.149], [3.924, 9.673, 6.147], [3.832, 1.929, 6.189], [7.727, 5.81, 6.192], [7.763, 9.67, 6.133], [7.71, 1.94, 6.138], [1.972, 9.676, 7.471], [5.804, 1.934, 7.532], [5.858, 9.662, 7.531], [1.953, 5.802, 7.555], [5.758, 5.832, 7.557], [1.858, 1.961, 7.547], [2.092, 7.782, 8.858], [5.634, 3.87, 8.873], [1.918, 11.592, 8.851], [5.893, 11.587, 8.908], [1.753, 3.877, 8.971], [5.934, 7.773, 8.98], [3.886, 0.043, 10.166], [0.08, 11.158, 10.283], [0.218, 7.559, 10.298], [7.504, 4.187, 10.318], [3.701, 3.758, 10.322], [3.984, 7.954, 10.349], [3.744, 5.873, 11.706], [3.502, 1.734, 11.739], [0.707, 9.362, 11.799], [1.336, 6.052, 11.843], [6.185, 5.684, 11.832], [4.048, 10.035, 11.824], [6.823, 2.57, 11.929], [7.57, 0.566, 12.406], [2.2, 11.398, 13.123], [4.856, 3.68, 13.179], [2.6, 8.181, 13.159], [5.194, 0.451, 13.226], [7.415, 7.484, 13.242], [0.072, 4.394, 13.327], [6.23, 9.722, 13.905], [1.227, 2.162, 13.973], [3.735, 5.94, 14.073], [0.899, 9.433, 14.643], [3.93, 10.142, 14.65], [3.509, 1.749, 14.661], [6.072, 5.605, 14.682], [1.391, 6.292, 14.684], [6.535, 2.459, 14.713], [7.586, 0.138, 15.17], [5.012, 7.878, 15.326], [2.44, 4.007, 15.344], [2.26, 11.458, 15.944], [5.17, 0.413, 15.951], [2.587, 8.148, 15.968], [7.439, 7.606, 15.984], [4.855, 3.737, 16.001], [0.016, 4.279, 16.026], [1.131, 2.052, 16.578], [3.722, 5.948, 16.65], [6.312, 9.829, 16.555], [6.495, 2.377, 17.431], [1.34, 6.251, 17.442], [3.923, 10.123, 17.408], [6.1, 5.634, 17.449], [0.945, 9.504, 17.417], [3.518, 1.756, 17.413], [7.592, 0.141, 18.138], [2.429, 3.997, 18.154], [5.013, 7.886, 18.134], [0.074, 4.343, 18.884], [2.662, 8.219, 18.861], [5.232, 0.482, 18.864], [4.78, 3.666, 18.872], [7.361, 7.538, 18.875], [2.203, 11.41, 18.852], [1.141, 2.069, 19.506], [3.719, 5.941, 19.489], [6.299, 9.82, 19.464], [6.137, 5.669, 20.19], [0.981, 9.538, 20.172], [3.556, 1.813, 20.178], [6.462, 2.336, 20.182], [1.301, 6.216, 20.191], [3.883, 10.083, 20.169], [2.439, 4.009, 20.819], [5.009, 7.878, 20.778], [7.581, 0.138, 20.799], [0.055, 4.337, 21.647], [2.639, 8.198, 21.622], [5.186, 0.472, 21.626], [7.379, 7.554, 21.631], [2.231, 11.425, 21.621], [4.835, 3.679, 21.642], [1.144, 2.078, 22.309], [3.699, 5.928, 22.353], [6.314, 9.825, 22.282], [1.353, 6.335, 23.123], [3.959, 10.136, 23.054], [6.563, 2.413, 23.139], [6.052, 5.611, 23.086], [0.93, 9.423, 23.094], [3.464, 1.757, 23.117]]}}], "notes_on_the_results": {"notes": ["in cells 1 and 2 the two interfaces together are rich in the semiconductor's anions, as the search could choose among a face's endings and add atoms; a real contact with fewer to draw on could have another barrier", "the search could add or remove atoms at the chemical potentials given, as if from a reservoir, and the interface energy includes what that gained; had the two crystals been their only source, with pure elements left over, the same cells would give 2.20 J/m², or less if those elements reacted in turn"]}, "run_times": ["structure search with the learned potential PET-MAD, 3 runs (193 to 221 atoms): 694 to 1,055 s each on 16 vCPUs (AMD EPYC, Intel Xeon).", "r²SCAN relaxation in our DFT code, 2 runs (193 to 206 atoms): 213 to 282 s each on 16 vCPUs (AMD EPYC, Intel Xeon).", "r²SCAN single point in our DFT code (206 atoms): 612 s on 16 vCPUs (AMD EPYC).", "r²SCAN single point in our DFT code (193 atoms): 93 s on 16 vCPUs (AMD EPYC)."]}